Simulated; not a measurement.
{"formula": "MnFeGe", "space_group": "P-3m1", "property": "dilute substitutional solute", "of": {"solute": "P"}, "method": {"name": "r²SCAN supercell, relaxed in a fixed cell and corrected for its strain", "program": "dft", "known_error": "In pure non-magnetic metals, plain r²SCAN missed 22 measured heats of solution by 0.13 eV on average and up to 0.5, 32 changes of volume by 0.6 Å³ and up to 3.8, with transition metals' the worst, and 18 bindings with a vacancy by 0.07 eV and up to 0.2, and all three heats at saturation were 0.3 to 0.7 eV too high; no compound was checked; no magnet was checked in this functional."}, "notes": ["One atom of P took the place of one of Ge or Fe or Mn in a ferrimagnetic supercell of 72 atoms that repeats every 9.8 Å, and the atoms were relaxed in the fixed cell. Each of four unlike sites was calculated.", "An element's sites are numbered in the order in which the structure lists them.", "The remaining notes are on the crystal's structure and ground state.", "r²SCAN puts the magnetic metals Cr, Fe and Co too low in energy beside many of their compounds, so one that has been made can seem unstable, most of all where that element is among its competing phases.", "r²SCAN can give a metal moments that are too large, or that the real one lacks, and can choose the wrong order.", "r²SCAN's large moments on Mn made several metals' volumes over 5% too large in our tests."], "caution": "The crystal's structure or ground state is in some doubt; see the notes after the results.", "values": {"replaces": "Ge", "heat_of_solution_from_its_element_eV": -0.94, "chemical_potential_of_the_replaced_atom_for_that_heat_from_its_element_eV": -0.2, "heat_of_solution_at_saturation_eV": 0.71, "change_of_volume_Å3_per_solute_atom": -3.6}, "structure": {"cell": {"a": 4.132, "c": 5.325}, "sites": [["Mn", "1a", 0, 0, 0], ["Mn", "1b", 0, 0, 0.5], ["Fe", "2d", "1/3", "2/3", 0.2014], ["Ge", "2d", "1/3", "2/3", 0.7387]], "relaxed_in": "r²SCAN", "starting_structure": "a calculated one from the Open Quantum Materials Database"}, "ground_state": {"method": "r²SCAN", "program": "dft", "energy_above_hull_meV_per_atom": 97, "magnetic_order": "ferrimagnetic"}, "notes_on_the_results": {"notes": ["Its heat of solution on Ge is −0.94 eV, counted from black P (space group Cmce; measured enthalpies usually start from red P or else from white P, which lies higher), so dissolving it gives off heat. By these energies the host lies above a mixture of other phases, and so can't grow in equilibrium. The conditions that those would set stand in for its growth, and of them the one that favours the solute most is taken, with a chemical potential, counted from the element at 0 K, of −0.20 eV for Ge, in equilibrium with solid Fe₃Ge from the Materials Project and solid Fe₉Ge (structure by analogy). The heat would be 1.17 eV on Fe, 1.19 eV on Mn1 and 1.50 eV on Mn2, in the growth that favours each. So those differences needn't be site preferences. The P prefers the site of Ge to that of Fe by 2.17 eV where the host is grown poorest in Ge, and the site of Ge to that of Fe by 1.90 eV where it is poorest in Fe or Mn. At saturation the heat on Ge is 0.71 eV, with chemical potentials, counted from the elements at 0 K, of −1.45 eV for P and 0.00 eV for Ge, in equilibrium with solid Fe₃Ge from the Materials Project, solid Mn₄FeGe₃ from the Materials Project and solid Mn₃Fe₃Ge₂P from our own calculations. That heat depends on how stable solid Mn₃Fe₃Ge₂P really is, for which only a predicted structure was used. The higher the heat at saturation, the less dissolves. The host lies 86 meV per atom above its competing phases of other formulas, and is taken as level with them for the chemical potentials, which is a convention: setting them by the host and some of those phases could move a heat by many times that much.", "With the P on Ge, relaxing moves the nearest atoms: 5 Fe by between 0.10 Å inwards and 0.17 Å outwards; 6 Mn by between 0.13 Å inwards and 0.03 Å outwards. The P ends 0.24 Å off the site, and as nearest neighbours has 5 Fe at 2.22 to 3.27 Å and 6 Mn at 2.69 Å. By the cell's stress and the host's bulk modulus, each atom of P would shrink the crystal by 3.6 Å³, or 27% of a mean atom's volume. One Fe lies 7.8 Å away, about as far as the supercell reaches, yet its bond to one Ge, which is 5.3 Å from the defect, goes from 2.86 to 2.68 Å. So the distortion may be that of the defect and its copies together, and a lone one's may differ. The P has next to no moment. It changes the crystal's net moment by +0.19 μB.", "On Fe the P would change the volume by +9.4 Å³, ends 0.54 Å off the site, and has 4 Mn at 2.29 to 2.70 Å, 3 Ge at 2.51 to 2.61 Å and 2 Fe at 2.62 Å. On Mn1 it would change the volume by +2.2 Å³, and has 6 Fe at 2.40 Å, 2 Mn at 2.63 Å and 6 Ge at 2.95 Å. On Mn2 it would change the volume by +8.8 Å³, ends 0.86 Å off the site, and has 3 Ge at 2.30 to 2.68 Å, 3 Fe at 2.32 to 2.42 Å and 1 Mn at 2.53 Å.", "No site between the atoms was calculated. Each cell was relaxed again after the P had been pushed 0.3 Å off its place, so that no symmetry could hold it. That lowered the cell's energy by 0.04 eV for the lone P on Fe and 0.17 eV for the lone P on Mn2, and the results above are for those forms. A lower form may still have been missed. Zero-point motion and the entropy of vibrations are left out.", "The remaining notes are on the crystal's structure and ground state.", "The crystal's relaxation began in space group P6_3/mmc with 6 atoms in the primitive cell, and didn't keep that symmetry.", "The crystal lies 97 meV per atom above another structure of this formula, one built by analogy with a form of MnNiGe, in space group Pnma.", "Against the structure on which the magnetic orders were first compared, the lowest one's relaxation strains the crystal by up to 1.3% and shifts atoms by up to 0.26 Å."]}, "run_times": {"this_property": ["Choice of a supercell: 3 s on 16 vCPUs (AMD EPYC).", "r²SCAN single point (6 atoms, 1,920 k-points, spin-polarised): 42 s on 16 vCPUs (AMD EPYC).", "r²SCAN single point, 8 runs (spin-polarised): from 36 s (6 atoms, 1,920 k-points) to 16 min (72 atoms, 160 k-points) on 16 vCPUs (AMD EPYC), summing to 51 min.", "r²SCAN relaxation in a fixed cell, 14 runs (72 atoms, 3×3×3 k-mesh, spin-polarised): from 82 s (5 steps) to 12 min (11 steps) on 16 vCPUs (AMD EPYC), summing to 75 min.", "Together these used 34 vCPU-hours.", "Its runs, timed or not, include those on the perfect crystal, but not any shared ones behind its elements' energies and its competing phases."]}}